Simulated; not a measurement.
{"formula": "Na3GdI3Br3", "space_group": "R3", "property": "Bader charges", "method": {"name": "r²SCAN+rVV10, with Bader's analysis of the density", "program": "our DFT code", "known_error": "In our tests on over 100 crystals, our DFT code's and VASP's mean charges of an element differed by 0.01 e in the median, and by about 0.3 e at most, in perchlorates, where our DFT code's match a calculation with all the electrons."}, "notes": ["A Bader charge is not an oxidation state: in a salt it's usually smaller, and in an alloy it also counts how the atoms share the space.", "Our own script averages the atoms' charges, and gives any maximum of the density on a bond between two like atoms of a non-metal or metalloid to those atoms.", "The values leave out spin–orbit coupling.", "The remaining notes are on the crystal's structure and ground state.", "The gap of a halide in r²SCAN+rVV10 is typically 25 to 35% too narrow, by our tests.", "With spin–orbit coupling a gap in r²SCAN+rVV10 is usually too narrow, so it needn't be nearer the real one than the gap without.", "r²SCAN+rVV10 can choose the wrong magnetic order, or give one to a crystal that really has none."], "caution": "The crystal's structure or ground state is in some doubt; see the notes after the results.", "structure": {"cell": {"a": 7.54, "c": 20.627}, "sites": [["Na", "3a", 0, 0, 0], ["Na", "3a", 0, 0, 0.1723], ["Na", "3a", 0, 0, 0.4781], ["Gd", "3a", 0, 0, 0.6801], ["I", "9b", 0.0179, 0.668, 0.2537], ["Br", "9b", 0, 0.3611, 0.419]], "relaxed_in": "r²SCAN+rVV10", "starting_structure": "a calculated one, made by putting other elements into a structure from the Materials Project or the Crystallography Open Database and relaxing it with the learned potential PET-OMat"}, "values": {"mean_charges_e": {"Na": 0.87, "Gd": 1.96, "I": -0.74, "Br": -0.79}, "mean_basin_volumes_Å3": {"Na": 9.9, "Gd": 17.8, "I": 52.2, "Br": 43.7}}, "ground_state": {"method": "r²SCAN+rVV10", "program": "our DFT code", "energy_above_hull_meV_per_atom": 34, "magnetic_order": "ferromagnetic", "kind_of_order_is_decided_in_this_method": false}, "notes_on_the_results": {"notes": ["The remaining notes are on the crystal's structure and ground state.", "The magnetic order is undecided, since the lowest states are too close to rank with confidence. The spins lie 7.5 Å or more apart and hardly couple, so they would be paramagnetic at all but the lowest temperatures."]}, "run_times": {"this_property": ["Our DFT code, r²SCAN+rVV10 single point with Bader charges (10 atoms, 128 k-points, spin-polarised): 51 s on 16 vCPUs (Intel Xeon)."]}}